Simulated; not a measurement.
{"formula": "CaMgNi2In4", "space_group": "Amm2", "property": "Bader charges", "method": {"name": "r²SCAN, with Bader's analysis of the density", "program": "our DFT code", "known_error": "In our tests on over 100 crystals, our DFT code's and VASP's mean charges of an element differed by 0.01 e in the median, and by about 0.3 e at most, in perchlorates, where our DFT code's match a calculation with all the electrons."}, "notes": ["Sites are numbered by element in the order of the structure's list, and are given only where an element's atoms differ by 0.05 e or more.", "A Bader charge is not an oxidation state: in a salt it's usually smaller, and in an alloy it also counts how the atoms share the space.", "Our own script averages the atoms' charges, and gives any maximum of the density on a bond between two like atoms of a non-metal or metalloid to those atoms.", "Electrons between the atoms, as in an electride, count as an atom's unless the density has a maximum there."], "structure": {"cell": {"a": 7.537, "b": 4.262, "c": 10.046}, "sites": [["Ca", "2a", 0, 0, 0], ["Mg", "2b", 0.5, 0, 0.1245], ["Ni", "2a", 0, 0, 0.2815], ["Ni", "2b", 0.5, 0, 0.8486], ["In", "4c", 0.2038, 0, 0.7086], ["In", "4c", 0.3065, 0, 0.414]], "relaxed_in": "r²SCAN", "starting_structure": "a calculated one from the Open Quantum Materials Database"}, "values": {"mean_charges_e": {"Ca": 1.34, "Mg": 1.52, "Ni": -0.91, "In": -0.26}, "charges_of_unlike_sites_e": {"Ni1": -0.79, "Ni2": -1.04, "In1": -0.3, "In2": -0.21}, "mean_basin_volumes_Å3": {"Ca": 13.9, "Mg": 7.8, "Ni": 19.5, "In": 25.2}}, "ground_state": {"method": "r²SCAN", "program": "our DFT code", "energy_above_hull_meV_per_atom": 51, "magnetic_order": "none"}, "run_times": {"this_property": ["Our DFT code, r²SCAN single point with Bader charges (8 atoms, 540 k-points): 30 s on 4 vCPUs (AMD EPYC)."]}}